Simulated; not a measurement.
{"formula": "ScCu6Ga6", "space_group": "Immm", "property": "electric field gradients and quadrupole couplings", "method": {"name": "r²SCAN", "program": "dft", "known_error": "In our tests on 74 crystals, 83 quadrupole couplings of various elements lay typically 10% from the measured ones, and within 25% four times in five, though small ones can be far off."}, "notes": ["The gradients are for atoms at rest. Vzz is the tensor's principal value of largest size. A coupling is the size of eQVzz/h, for the isotope's tabulated quadrupole moment Q (Stone, IAEA, INDC(NDS)-0833, 2021). A site's number counts its element's sites in the structure's order."], "caution": "Some of these results are doubtful; see the notes after them.", "values": {"sites": {"Sc": {"Vzz_1e21_V_per_m2": -0.86, "asymmetry": 0.07, "isotope": "45Sc", "quadrupole_coupling_size_MHz": 4.59, "highest_NQR_line_MHz": 0.982}, "Cu1": {"Vzz_1e21_V_per_m2": 2.52, "asymmetry": 0.89, "Vzz_axis": "along b", "isotope": "63Cu", "quadrupole_coupling_size_MHz": 13.4, "highest_NQR_line_MHz": 7.54}, "Cu2": {"Vzz_1e21_V_per_m2": 2.42, "asymmetry": 0.83, "Vzz_axis": "at 78° to its shortest bond (to Cu)", "isotope": "63Cu", "quadrupole_coupling_size_MHz": 12.9, "highest_NQR_line_MHz": 7.15}, "Ga1": {"Vzz_1e21_V_per_m2": -5.69, "asymmetry": 0.57, "isotope": "69Ga", "quadrupole_coupling_size_MHz": 23.5, "highest_NQR_line_MHz": 12.4}, "Ga2": {"Vzz_1e21_V_per_m2": 7.6, "asymmetry": 0.64, "isotope": "69Ga", "quadrupole_coupling_size_MHz": 31.4, "highest_NQR_line_MHz": 16.8}, "Ga3": {"Vzz_1e21_V_per_m2": 7.93, "asymmetry": 0.75, "isotope": "69Ga", "quadrupole_coupling_size_MHz": 32.8, "highest_NQR_line_MHz": 17.9}}}, "structure": {"cell": {"a": 5.073, "b": 8.332, "c": 8.553}, "sites": [["Sc", "2a", 0, 0, 0], ["Cu", "4h", 0, 0.263, 0.5], ["Cu", "8k", 0.25, 0.25, 0.25], ["Ga", "4g", 0, 0.3447, 0], ["Ga", "4i", 0, 0, 0.3432], ["Ga", "4j", 0.5, 0, 0.1841]], "relaxed_in": "r²SCAN", "starting_structure": "a calculated one from the Alexandria database"}, "ground_state": {"method": "r²SCAN", "program": "dft", "energy_above_hull_meV_per_atom": 0, "magnetic_order": "none"}, "notes_on_the_results": {"notes": ["By Löwdin's projections, Cu1's d orbitals hold 9.72 electrons, and dxy + dx²−y² − (dxz + dyz)/2 − dz² is +0.02, with z along the axis of Vzz; Cu2's d orbitals hold 9.71 electrons, and dxy + dx²−y² − (dxz + dyz)/2 − dz² is +0.02, with z along the axis of Vzz. These counts move charge from anions to cations, so they compare only between sites with like neighbours, and to about 0.03 electron. A positive imbalance makes Vzz more positive, but uneven p orbitals, which aren't counted, often outweigh it.", "At Sc, Ga1, Ga2 and Ga3, a coarser mesh of k-points may change the gradient by up to a quarter, or by 0.04 × 10²¹ V/m² where it is small.", "Where the asymmetry is near 1, Vzz's sign and axis say little."]}, "run_times": {"this_property": ["r²SCAN single point with electric field gradients, 2 runs (13 atoms): 11 s (500 k-points) and 24 s (1,215 k-points) on 16 vCPUs (AMD EPYC).", "r²SCAN single point (13 atoms, 500 k-points): 17 s on 16 vCPUs (AMD EPYC).", "Together these used 14 vCPU-minutes."]}}